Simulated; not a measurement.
{"material": "amorphous Al₅₀Hf₅₀ oxynitride with 50% N", "nominal_atomic_percent": {"Al": 20.83, "Hf": 20.83, "N": 29.17, "O": 29.17}, "how_its_cells_were_made": "The learned potential PET-MAD-S 1.6 cooled 6 melts of about 96 atoms (starting temperature 4100 to 4500 K) at 89 to 99 K/ps, with its pressure corrected to DFT's, to 45% of their starting temperature, and then to 300 K in a few ps. VASP, in r²SCAN+rVV10 without spin, then relaxed each glass's atoms and volume at 0 K. Springs kept the hot anions from pairing. So fast a quench leaves more disorder than a real glass has, and the composition may really crystallise or unmix.", "cell": "Number 1 of 6. One cell's values scatter about the glass's.", "atoms_in_the_cell": {"Al": 20, "Hf": 20, "N": 28, "O": 28}, "structure": {"method": "A learned potential's quench, last relaxed in r²SCAN+rVV10 by our DFT code.", "cubic_cell_side_angstrom": 10.527, "positions_angstrom": {"Al": [[9.67, 9.68, 3.57], [6.69, 5.47, 1.58], [9.26, 1.4, 7.61], [0.71, 2.43, 9.49], [2.37, 3.69, 3.53], [6.76, 9.91, 7.26], [1.03, 10.48, 5.96], [10.13, 3.03, 5.7], [4.6, 7.26, 3.23], [8.74, 6.73, 3.37], [7.48, 6.14, 9.3], [9.13, 10.48, 9.64], [2.5, 2.09, 0.87], [7.44, 3.79, 7.33], [6.19, 10.12, 10.24], [2.21, 4.74, 9.3], [3.74, 4.76, 1.49], [3.63, 9.5, 1.19], [8.4, 3.34, 10.32], [1.95, 0.67, 3.12]], "Hf": [[0.35, 5.79, 5.09], [0.56, 5.2, 1.14], [6.87, 9.51, 2.38], [4.33, 0.89, 5.59], [5.49, 4.21, 4.56], [3.4, 10.02, 8.27], [1.36, 7.97, 2.78], [4.73, 5.61, 7.52], [9.1, 8.37, 6.89], [3.08, 7.87, 6.05], [2.37, 2.95, 6.8], [4.65, 2.43, 9.08], [10.09, 5.3, 8.16], [8.63, 3.9, 2.83], [4.43, 7.28, 10.31], [7.71, 1.52, 4.76], [9.1, 8.06, 0.49], [6.71, 6.9, 5.28], [5.55, 2.33, 1.95], [1.34, 7.92, 8.95]], "N": [[0.77, 9.86, 2.83], [6.78, 2.91, 3.74], [8.28, 4.53, 8.86], [7.09, 8.24, 6.65], [1.46, 3.95, 5.15], [3.59, 4.06, 8.22], [0.82, 5.98, 9.6], [7.91, 9.82, 0.33], [5.38, 8.93, 0.86], [8.77, 8.34, 2.56], [10.14, 5.56, 3.19], [4.22, 3.7, 2.99], [3.27, 8.22, 2.48], [9.49, 1.79, 9.47], [3.67, 1.36, 7.53], [2.4, 0.71, 4.9], [4.51, 6.51, 5.03], [9.6, 3.9, 1.06], [8.55, 10.24, 7.84], [8.44, 2.48, 6.47], [2.95, 8.85, 10.01], [0.92, 3.67, 8.11], [7.27, 5.6, 3.35], [6.96, 3.66, 1.09], [6.45, 5.06, 6.34], [3.21, 7.01, 7.84], [1.7, 9.33, 7.28], [5.72, 6.33, 9.1]], "O": [[10.02, 9.68, 5.37], [0.37, 7.3, 1.15], [8.77, 7.25, 8.77], [6.08, 8.16, 3.64], [5.73, 0.55, 3.0], [10.38, 9.17, 9.75], [6.27, 2.84, 8.25], [2.19, 5.12, 2.41], [5.57, 1.21, 0.07], [1.56, 3.58, 0.13], [7.71, 6.51, 0.54], [4.29, 2.98, 5.61], [4.01, 3.11, 0.56], [8.9, 7.08, 5.13], [1.56, 7.39, 4.73], [8.31, 0.21, 3.38], [1.71, 2.36, 2.52], [6.36, 0.51, 5.93], [0.21, 6.96, 7.08], [5.01, 6.14, 1.73], [4.23, 9.48, 6.37], [5.58, 9.93, 8.59], [0.37, 1.52, 6.64], [3.24, 5.64, 0.02], [3.17, 0.59, 1.73], [9.53, 2.57, 4.09], [2.11, 1.32, 9.8], [9.63, 4.7, 6.21]]}}, "density": {"method": "The volume that VASP's r²SCAN+rVV10 gave after the learned potential's quench.", "known_error": "It was 4% from the measured density (root mean square) in 45 oxide glasses and dense films.", "g_per_cm3": 7.05}, "thermal_conductivity": {"method": "Calculated by the harmonic theory of Allen and Feldman, in r²SCAN+rVV10 without spin, by our plane-wave PAW DFT code. That relaxed the cell's atoms again at its volume, to 0.003 eV/Å, and found its force constants by perturbation theory, at 500 eV and Γ. They were interpolated to 4×4×4 wavevectors, with the long-ranged forces of the Born charges. A mode's diffusivity sums its couplings to the others by the heat flux, and we gave that sum's delta function a Gaussian's standard deviation of 1.4 meV, which is four spacings of the lower half of the modes. The modes have Bose–Einstein statistics, and the structure is frozen at every temperature. Anharmonicity, the long free paths of sound waves, any electrons' heat and a film's interfaces are left out.", "known_error": "It usually reads low, and it failed its check on films. For about 55 bulk oxide glasses at room temperature, it gave a median 0.8 of the measured value, and 0.65 to 1.1 for eight in ten. About a quarter of those were measured as diffusivities, which we multiplied by our own heat capacities. For 19 oxide and nitride films the median was 0.8 too, but that range was 0.5 to 1.6, and it predicted the changes between one laboratory's films no better than assuming none. In–Zn and In–Ga–Zn oxides read 0.45 to 0.75, and no oxide of Hf or Zr could be checked. Other temperatures are nearly unchecked, and the cold values can be much lower still, as Si₃N₄'s was at 100 K.", "at_300_k_w_per_m_k": 0.758, "along_x_y_and_z_at_300_k_w_per_m_k": [0.77, 0.774, 0.729], "by_temperature_w_per_m_k": {"100 K": 0.33, "150 K": 0.475, "200 K": 0.594, "250 K": 0.687, "300 K": 0.758, "400 K": 0.85, "500 K": 0.904, "600 K": 0.937}}, "dielectric_response": {"method": "Perturbation theory in r²SCAN+rVV10 by our DFT code, on a shifted 2×2×2 mesh, with the ions' part from the harmonic modes at Γ. One soft mode can dominate that part in a cell.", "known_error": "These weren't themselves checked against measurements. In 356 oxide cells both constants were a median 2% above those of a method in VASP, whose static constant erred by about 25% against measured oxides. That one was 1.6 to 1.8 times too high for five of nine films with much La or Zr, and only 0.4 to 0.6 of the four highest measured constants, those of Nb₂O₅, SrTa₂O₆, LaLuO₃ and a bismuth borate.", "electronic_dielectric_constant": 4.78, "static_dielectric_constant": 15.8, "mean_born_charges_e": {"Al": 2.82, "Hf": 4.51, "N": -2.84, "O": -2.39}}, "run_times": ["r²SCAN+rVV10 relaxation, perturbation theory with a field and Allen–Feldman sums in our DFT code (96 atoms): 605 s on 16 vCPUs (AMD EPYC)."]}